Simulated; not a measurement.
{"material": "amorphous Si₅₀La₃₃Ti₁₇ oxide", "nominal_atomic_percent": {"La": 11.64, "O": 64.73, "Si": 17.64, "Ti": 6.0}, "how_its_cells_were_made": "The learned potential PET-MAD-S 1.6 cooled 6 melts of about 102 atoms (starting temperature 3600 to 4100 K) at 80 to 91 K/ps, with its pressure corrected to DFT's, to 45% of their starting temperature, and then to 300 K in a few ps. VASP, in r²SCAN+rVV10 without spin, then relaxed each glass's atoms and volume at 0 K. Springs kept the hot anions from pairing. So fast a quench leaves more disorder than a real glass has, and the composition may really crystallise or unmix.", "cell": "Number 4 of 6. One cell's values scatter about the glass's.", "atoms_in_the_cell": {"La": 12, "O": 66, "Si": 18, "Ti": 6}, "structure": {"method": "A learned potential's quench, last relaxed in r²SCAN+rVV10 by our DFT code.", "cubic_cell_side_angstrom": 11.176, "positions_angstrom": {"La": [[10.14, 9.66, 4.96], [8.33, 3.57, 3.79], [3.72, 5.66, 3.84], [8.56, 7.09, 2.85], [7.68, 9.22, 10.82], [3.99, 2.12, 7.05], [2.28, 9.38, 6.84], [1.38, 9.31, 2.11], [3.49, 5.81, 7.74], [3.27, 2.01, 1.68], [0.67, 4.72, 1.89], [8.24, 3.61, 8.44]], "O": [[9.84, 7.95, 9.41], [4.99, 3.68, 0.01], [4.44, 8.7, 1.9], [4.99, 5.69, 9.44], [10.57, 3.37, 8.83], [7.56, 5.33, 6.8], [8.21, 2.99, 10.98], [2.97, 10.68, 3.24], [0.49, 7.55, 0.15], [6.63, 9.92, 8.48], [1.77, 3.32, 0.13], [1.36, 8.6, 9.03], [10.63, 1.33, 0.74], [7.11, 8.91, 2.04], [4.18, 8.37, 8.05], [10.61, 7.79, 3.27], [8.61, 1.54, 2.49], [2.55, 3.36, 8.57], [1.11, 1.34, 9.72], [0.92, 5.26, 4.45], [6.84, 1.37, 4.81], [7.89, 7.74, 5.43], [9.07, 4.94, 1.73], [9.74, 5.58, 7.82], [5.77, 9.22, 6.2], [2.37, 0.37, 5.94], [6.97, 3.52, 1.83], [1.96, 7.01, 2.89], [2.94, 8.03, 11.14], [3.6, 1.76, 10.29], [5.72, 7.82, 3.93], [6.32, 4.86, 4.38], [9.29, 5.53, 4.64], [2.53, 7.14, 5.63], [8.3, 0.1, 0.66], [6.01, 1.21, 10.96], [5.7, 10.39, 3.73], [5.59, 8.42, 10.71], [0.01, 10.3, 10.61], [0.54, 2.95, 5.76], [4.35, 10.95, 7.59], [9.06, 7.54, 0.61], [5.69, 2.64, 8.76], [2.76, 4.05, 2.57], [10.1, 1.06, 4.94], [7.8, 1.2, 7.77], [10.73, 3.11, 3.29], [7.05, 5.38, 11.1], [4.2, 1.39, 4.43], [9.03, 10.4, 9.05], [1.79, 6.07, 9.55], [4.73, 6.25, 0.87], [1.08, 5.18, 7.13], [1.17, 9.18, 4.61], [8.66, 2.95, 6.16], [5.22, 4.11, 6.72], [10.28, 10.51, 2.52], [10.35, 5.51, 10.47], [11.15, 10.01, 7.29], [1.49, 1.49, 3.78], [8.38, 10.48, 6.4], [5.45, 6.6, 6.1], [1.84, 0.28, 0.89], [10.66, 7.46, 5.92], [2.93, 4.15, 5.67], [5.72, 1.39, 2.34]], "Si": [[4.47, 7.85, 0.48], [5.18, 9.59, 7.71], [0.1, 2.13, 4.44], [6.26, 7.89, 5.49], [2.16, 2.58, 9.91], [7.95, 4.29, 0.76], [5.65, 0.82, 3.84], [1.71, 7.53, 10.19], [7.94, 10.76, 7.94], [2.69, 0.54, 4.4], [6.2, 5.1, 5.97], [5.13, 2.34, 10.2], [5.4, 5.26, 10.89], [9.57, 0.5, 1.67], [0.62, 0.56, 11.06], [1.33, 4.37, 5.76], [5.73, 9.05, 2.83], [10.17, 7.08, 10.74]], "Ti": [[9.2, 6.36, 6.19], [8.37, 1.25, 5.92], [7.22, 1.71, 1.07], [0.99, 7.24, 4.54], [10.78, 9.53, 8.95], [0.03, 4.95, 8.73]]}}, "density": {"method": "The volume that VASP's r²SCAN+rVV10 gave after the learned potential's quench.", "known_error": "It was 4% from the measured density (root mean square) in 45 oxide glasses and dense films.", "g_per_cm3": 4.18}, "thermal_conductivity": {"method": "Calculated by the harmonic theory of Allen and Feldman, in r²SCAN+rVV10 without spin, by our plane-wave PAW DFT code. That relaxed the cell's atoms again at its volume, to 0.003 eV/Å, and found its force constants by perturbation theory, at 500 eV and Γ. They were interpolated to 4×4×4 wavevectors, with the long-ranged forces of the Born charges. A mode's diffusivity sums its couplings to the others by the heat flux, and we gave that sum's delta function a Gaussian's standard deviation of 1.2 meV, which is four spacings of the lower half of the modes. The modes have Bose–Einstein statistics, and the structure is frozen at every temperature. Anharmonicity, the long free paths of sound waves, any electrons' heat and a film's interfaces are left out.", "known_error": "It usually reads low, and it failed its check on films. For about 55 bulk oxide glasses at room temperature, it gave a median 0.8 of the measured value, and 0.65 to 1.1 for eight in ten. About a quarter of those were measured as diffusivities, which we multiplied by our own heat capacities. For 19 oxide and nitride films the median was 0.8 too, but that range was 0.5 to 1.6, and it predicted the changes between one laboratory's films no better than assuming none. In–Zn and In–Ga–Zn oxides read 0.45 to 0.75, and no oxide of Hf or Zr could be checked. Other temperatures are nearly unchecked, and the cold values can be much lower still, as Si₃N₄'s was at 100 K.", "at_300_k_w_per_m_k": 0.696, "along_x_y_and_z_at_300_k_w_per_m_k": [0.77, 0.674, 0.644], "by_temperature_w_per_m_k": {"100 K": 0.365, "150 K": 0.495, "200 K": 0.586, "250 K": 0.649, "300 K": 0.696, "400 K": 0.757, "500 K": 0.793, "600 K": 0.817}}, "dielectric_response": {"method": "Perturbation theory in r²SCAN+rVV10 by our DFT code, on a shifted 2×2×2 mesh, with the ions' part from the harmonic modes at Γ. One soft mode can dominate that part in a cell.", "known_error": "These weren't themselves checked against measurements. In 356 oxide cells both constants were a median 2% above those of a method in VASP, whose static constant erred by about 25% against measured oxides. That one was 1.6 to 1.8 times too high for five of nine films with much La or Zr, and only 0.4 to 0.6 of the four highest measured constants, those of Nb₂O₅, SrTa₂O₆, LaLuO₃ and a bismuth borate.", "electronic_dielectric_constant": 3.35, "static_dielectric_constant": 13.4, "mean_born_charges_e": {"La": 4.08, "O": -2.03, "Si": 3.31, "Ti": 4.26}}, "run_times": ["r²SCAN+rVV10 relaxation, perturbation theory with a field and Allen–Feldman sums in our DFT code (102 atoms): 566 s on 16 vCPUs (AMD EPYC)."]}